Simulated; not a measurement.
{"formula": "Zr4IrN2", "space_group": "Cmcm", "property": "plasma frequency and Fermi velocity", "method": {"name": "r²SCAN", "program": "The DFT code and BoltzTraP2 26.3.1", "known_error": "In our tests on 28 metals, its plasma frequencies missed the measured ones by 13% in the median and were mostly too high, most of all in the magnets Fe and FeSn, at 1.7 and 2.6 times the measured."}, "notes": ["BoltzTraP2 interpolated the bands from 486 irreducible k-points. The sums over the Fermi surface are at 300 K, without spin–orbit coupling. The plasma frequency is Drude's, unscreened. All electrons are taken to have one mean free path λ, which isn't calculated. Correlations that make electrons heavier are left out."], "values": {"plasma_frequency_eV": 3.39, "rms_fermi_velocity_1e5_m_per_s": 4.05, "resistivity_times_mean_free_path_1e-16_ohm_m2": 19.0, "lowest_plasma_frequency_eV": 2.03, "highest_plasma_frequency_eV": 4.31, "resistivity_times_mean_free_path_along_best_axis_1e-16_ohm_m2": 12.0, "resistivity_times_mean_free_path_along_worst_axis_1e-16_ohm_m2": 46.8}, "structure": {"cell": {"a": 3.323, "b": 11.144, "c": 11.808}, "sites": [["Zr", "4a", 0, 0, 0], ["Zr", "4c", 0, 0.4259, 0.25], ["Zr", "8f", 0, 0.2673, 0.6075], ["Ir", "4c", 0, 0.1099, 0.25], ["N", "8f", 0, 0.3676, 0.059]], "relaxed_in": "r²SCAN", "starting_structure": "a calculated one from the Alexandria database"}, "ground_state": {"method": "r²SCAN", "program": "dft", "energy_above_hull_meV_per_atom": 22, "magnetic_order": "none"}, "notes_on_the_results": {"notes": ["The plasma frequency is 4.31 eV along a, 3.43 along b and 2.03 along c, with a root mean square of 3.39. On their own k-mesh, these sums have 0.42 states per eV and atom at the Fermi level.", "The resistivity times λ is 12.0 × 10⁻¹⁶ Ω m² along a, 19.0 along b and 46.8 along c, with a harmonic mean of 19.0."]}, "run_times": {"this_property": ["r²SCAN single point with band energies, 5 runs (14 atoms, 192 k-points): from 13 s (bands at 90 k-points) to 25 s (bands at 320 k-points) on 16 vCPUs, summing to 98 s.", "BoltzTraP2, band interpolation and Boltzmann transport, 3 runs (14 atoms, 7 bands): from 4 s (90 irreducible k-points) to 5 s (486 irreducible k-points) on 4 vCPUs (AMD EPYC), summing to 13 s.", "Together these used 27 vCPU-minutes."]}}